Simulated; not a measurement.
{"formula": "La3Cu2In4", "space_group": "C2/m", "property": "electric field gradients and quadrupole couplings", "method": {"name": "r²SCAN", "program": "dft", "known_error": "In our tests on 74 crystals, none a known magnet or with a U, 83 quadrupole couplings lay typically 10% from the measured ones, but small ones can be far off, and in four salts with nearly degenerate d orbitals Fe's Mössbauer splittings were mostly 1.6 to 3 times too large."}, "notes": ["The gradients are for atoms at rest. Vzz is the tensor's principal value of largest size. A coupling is the size of eQVzz/h, for the isotope's tabulated quadrupole moment Q (Stone, IAEA, INDC(NDS)-0833, 2021). A site's number counts its element's sites in the structure's order.", "Spin–orbit coupling is left out, which can move the gradients at and beside In. In our tests it moved some heavy elements' by next to nothing, and Bi's in Bi₂Se₃ by over half.", "The gradients are those of the magnetic state, whose order, uneven filling of the orbitals or slight distortion can give a site a gradient or an asymmetry that the structure's symmetry forbids. Where it makes a site's atoms differ, the largest is given. An NQR line leaves out the hyperfine field of that order, which would split it."], "caution": "Some of these results are doubtful; see the notes after them.", "structure": {"cell": {"a": 11.481, "b": 4.764, "c": 9.205, "beta": 111.94}, "sites": [["La", "2a", 0, 0, 0], ["La", "4i", 0.3253, 0, 0.3551], ["Cu", "4i", 0.4023, 0, 0.7301], ["In", "4i", 0.03, 0, 0.3581], ["In", "4i", 0.2648, 0, 0.9147]], "relaxed_in": "r²SCAN", "starting_structure": "a calculated one from the Alexandria database"}, "values": {"sites": {"La1": {"Vzz_1e21_V_per_m2": -4.36, "asymmetry": 0.59, "isotope": "139La", "quadrupole_coupling_size_MHz": 21.7, "highest_NQR_line_MHz": 4.48}, "La2": {"Vzz_1e21_V_per_m2": 4.4, "asymmetry": 0.88, "isotope": "139La", "quadrupole_coupling_size_MHz": 21.9, "highest_NQR_line_MHz": 4.3}, "Cu": {"Vzz_1e21_V_per_m2": 6.72, "asymmetry": 0.12, "Vzz_axis": "at 86° to its shortest bond (to In)", "isotope": "63Cu", "quadrupole_coupling_size_MHz": 35.7, "highest_NQR_line_MHz": 17.9}, "In1": {"Vzz_1e21_V_per_m2": 9.86, "asymmetry": 0.77, "isotope": "115In", "quadrupole_coupling_size_MHz": 184, "highest_NQR_line_MHz": 29.1}, "In2": {"Vzz_1e21_V_per_m2": 9.97, "asymmetry": 0.54, "isotope": "115In", "quadrupole_coupling_size_MHz": 186, "highest_NQR_line_MHz": 30.3}}}, "ground_state": {"method": "r²SCAN", "program": "dft", "energy_above_hull_meV_per_atom": 17, "magnetic_order": "ferromagnetic", "kind_of_order_is_decided_in_this_method": false}, "notes_on_the_results": {"notes": ["By Löwdin's projections, Cu's d orbitals hold 9.73 electrons, and dxy + dx²−y² − (dxz + dyz)/2 − dz² is −0.03, with z along the axis of Vzz. These counts move charge from anions to cations, so they compare only between sites with like neighbours, and to about 0.03 electron. A positive imbalance makes Vzz more positive, but uneven p orbitals, which aren't counted, often outweigh it.", "At La1, La2, In1 and In2, a coarser mesh of k-points may change the gradient by up to a quarter, or by 0.04 × 10²¹ V/m² where it is small.", "Where the asymmetry is near 1, Vzz's sign and axis say little.", "The remaining notes are on the crystal's structure and ground state.", "The magnetic order is undecided, since the lowest states are too close to rank with confidence. DFT often gives a metal weak moments that the real one lacks, so this one's may not be real."]}, "run_times": {"this_property": ["r²SCAN single point with electric field gradients, 2 runs (9 atoms, spin-polarised): 1.9 min (810 k-points) and 3.8 min (1,728 k-points) on 16 vCPUs (AMD EPYC).", "r²SCAN single point (9 atoms, 480 k-points, spin-polarised): 84 s on 16 vCPUs (AMD EPYC).", "Together these used 1.9 vCPU-hours."]}}